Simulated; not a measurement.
{"formula": "CsAgInF6", "space_group": "Imma", "property": "a calculation that gave no result", "of": {"calculation": "magnetocrystalline anisotropy", "settings": {"functional": "r2SCAN", "self-consistent": false}}, "method": {"name": "magnetocrystalline anisotropy, for the crystal as relaxed in r²SCAN", "program": "dft"}, "notes": ["The remaining notes are on the crystal's structure and ground state.", "r²SCAN can choose the wrong magnetic order, or give one to a crystal that really has none."], "caution": "The crystal's structure or ground state is in some doubt; see the notes after the results.", "structure": {"cell": {"a": 7.544, "b": 8.098, "c": 11.085}, "sites": [["Cs", "4e", 0, 0.25, 0.6425], ["Ag", "4c", 0.25, 0.25, 0.25], ["In", "4a", 0, 0, 0], ["F", "4e", 0, 0.25, 0.3218], ["F", "4e", 0, 0.25, 0.9526], ["F", "16j", 0.196, 0.0272, 0.1278]], "relaxed_in": "r²SCAN", "starting_structure": "a calculated one from the Materials Project"}, "ground_state": {"method": "r²SCAN", "program": "dft", "energy_above_hull_meV_per_atom": 36, "magnetic_order": "antiferromagnetic"}, "notes_on_the_results": {"notes": ["The anisotropy is not settled, since the spins' response to spin–orbit coupling could not be solved in second variation. Self-consistent runs, which don't need that response, weren't made.", "The remaining notes are on the crystal's structure and ground state.", "Started from a learned potential's guess instead, DFT relaxes the crystal into another form, with space group C2/c and 18.80 Å³ per atom, which is 5 meV per atom lower.", "Without a U, the gap in r²SCAN of a compound with moments on an open d shell can be several times too narrow."]}, "run_times": {"this_calculation": ["r²SCAN single point with force-theorem magnetic anisotropy, stopped by an error (18 atoms, 48 k-points, spin-polarised): 23 s on 16 vCPUs (AMD EPYC).", "r²SCAN single point (18 atoms, 48 k-points, spin-polarised): 34 s on 16 vCPUs (Intel Xeon).", "pymatgen, Ewald sums of magnetic dipoles: 1 s on 4 vCPUs (Intel Xeon).", "Together these used 15 vCPU-minutes."]}}